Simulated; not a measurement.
{"step": "H in the N vacancy → the vacancy + H on a nearby anion, in a cell of charge +2", "site": "a vacancy of N", "place": "5.3 Å into the amorphous Si₃N₄ from interface 2, the N face, (000-1), of GaN under Si₃N₄", "stack": "Si₃N₄ on the polar faces of GaN", "series": ["the step H in the N vacancy → the vacancy + H on a nearby anion, in a cell of charge +2, at the N vacancy of amorphous Si₃N₄ in a stack of Si₃N₄ on the polar faces of GaN, by its depth at interface 2, the N face, (000-1), of GaN under Si₃N₄", "H in the N vacancy → the vacancy + H on a nearby anion, in a cell of charge +2, at the vacancy that N245 leaves in a stack of Si₃N₄ on the polar faces of Al₀.₂₅Ga₀.₇₅N, and in stacks of the same bonding, by the channel's share of Al"], "model": "The clean cell has 292 atoms and is 11.5 × 11.5 Å in the plane. It repeats 12 Å of GaN and 11 Å of amorphous Si₃N₄, with no vacuum. In the plane the GaN has r²SCAN's lattice constant (a = 3.184 Å). The film is one small network of about 3.0 g/cm³, which stands in for the glass. 10% of its atoms are H, which its band edges and permittivity leave out. Interface 1 has 13 Ga–N bonds to the film. Interface 2 has seven N–Si bonds to the film, with three threefold N atoms left unbonded to it. Both faces' bonding was chosen by counting electrons, to fill every bond and to offset the crystal's polarisation. In r²SCAN the highest filled level, which lies mostly on N in the film, is 0.4 eV over the channel's valence edge. The cell has one twofold N atom, five fourfold N atoms and one fivefold Si atom. The cell is one of 48 networks that were annealed by switching bonds under a model of springs, with 21 H atoms on chosen sorts of site. The learned potential PET-MAD relaxed the lowest, and r²SCAN chose among eight for a low energy, a clean gap, a small field in the channel and a usual density. The cell was aged until 47 anneals and pushes with PET-MAD proposed nothing that r²SCAN put 0.01 eV lower. r²SCAN then relaxed its atoms and its period. A real interface has many local structures, and this is only one.", "method": "Plane-wave PAW DFT in our DFT code, with waves that fade out about a cutoff of 510 eV and end at 561, the one k-point (¼, ¼, ¼) and 0.01 eV of Gaussian smearing. A model of springs sketched routes for this step, with its possible partners and the sides from which they meet. A learned potential followed those, and proposed 4 routes. The meta-GGA r²SCAN took a single point at each one's top, and relaxed the ends of each, with all atoms free in a fixed lattice. It ran a climbing-image nudged elastic band of five inner images on 2 of them, and the one with about the lowest top is given, with a preference for the named bonds and for low ends. The screened hybrid HSE06 then relaxed that route's ends and band again. The values in the double range-separated hybrid HISS are single points on HSE06's structures. A charge's periodic images are removed by this study's own solution of Komsa and Pasquarello's model for layered dielectrics. A band edge is the bulk's in the same functional, lined up by the potential in its layer. Every functional's start, top and end were solved with a search for lower electronic states. This is one step at one site of one model, and another mechanism can be lower. The energies have no vibrations, tunnelling or temperature.", "known_errors": "Against 10 measured activation energies of H₂'s reaction with dangling bonds and of the H's loss, with zero-point terms, HSE06 was 0.35 eV off on average (16% of their size). That missed our marks, but beat predicting no change between like cases. The others' mean misses were: HISS 0.36 eV (17%), r²SCAN 0.39 eV (18%). At the Si and Ge of a channel, its barriers counted from H₂ in the gas were on average 0.33 eV too low (21%), and its energies to free an H atom 0.48 eV too high (18%). Some of the measured barriers count from H₂ dissolved in the oxide, which could move that first error by 0.1 eV (6%) either way. Those are all in Si, SiGe, SiC or SiO₂, and no other material's, passivant's or step's energy was checked. In 162 cases drawn at random, a wider search from another seed found a top over 0.1 eV lower in r²SCAN for 11, by up to 1.05 eV (65% of its barrier). In 124 cases, VASP's r²SCAN barrier on the same structures differed by 0.01 eV on average (0.9%).", "conventions": "The reaction energy is the end's less the start's. Each is this route's own local minimum, with the reactants or the products side by side, and their lowest form can lie well under it. Atoms keep their numbers in the clean stack, but for added ones and the site's own H, which follow those, and z runs across the layers. Each near atom is given in one periodic image, so a bond may cross the cell's edge. An IAO charge is an atom's charge in our DFT code's intrinsic atomic orbitals. This thin cell's gap is wider than the bulk's, so it can hold a carrier on atoms that it would leave in a thick layer.", "bonds_in_HSE06": {"broken": ["Si206–H293", "Si233–H293"], "formed": ["Si206–Si233", "N275–H293"]}, "barrier_eV": {"HSE06": 2.36, "HISS": 2.62, "r²SCAN": 2.35}, "reverse_barrier_eV": {"HSE06": 1.99, "HISS": 2.17, "r²SCAN": 1.87}, "reaction_energy_eV": {"HSE06": 0.37, "HISS": 0.46, "r²SCAN": 0.48}, "agreement_of_the_functionals": {"spread_of_the_barrier": "0.27 eV, or 11% of HSE06's barrier", "all_give_the_reaction_energy_one_sign": true}, "paths": {"HSE06": {"distance_along_it_angstrom": [0.0, 0.42, 0.89, 1.4, 1.87, 2.25, 2.69], "uncorrected_energy_eV": [0.0, 0.19, 1.15, 2.37, 1.32, 0.63, 0.39], "lengths_angstrom": {"Si206–Si233": [2.84, 2.77, 2.7, 2.58, 2.46, 2.42, 2.4], "Si206–H293": [1.63, 1.64, 1.6, 1.64, 1.86, 2.07, 2.22], "Si233–H293": [1.72, 1.73, 1.98, 2.29, 2.66, 3.04, 3.4], "N275–H293": [2.48, 2.29, 1.94, 1.42, 1.06, 1.03, 1.03]}}, "r²SCAN": {"distance_along_it_angstrom": [0.0, 0.45, 0.89, 1.42, 1.86, 2.27, 2.68], "uncorrected_energy_eV": [0.0, 0.24, 1.18, 2.37, 1.45, 0.72, 0.5], "lengths_angstrom": {"Si206–Si233": [2.85, 2.78, 2.71, 2.58, 2.48, 2.42, 2.41], "Si206–H293": [1.63, 1.63, 1.59, 1.64, 1.84, 2.08, 2.23], "Si233–H293": [1.73, 1.77, 2.02, 2.34, 2.67, 3.07, 3.4], "N275–H293": [2.48, 2.27, 1.94, 1.43, 1.07, 1.03, 1.03]}}}, "hydrogen's_vibrations_in_r²SCAN": {"moving_atoms_with_all_others_held": ["H293"], "harmonic_modes_per_cm": {"start": [939, 1284, 1453], "top": ["1455i", 1038, 1679], "end": [957, 1164, 3135]}, "zero_point_energy_to_add_eV": {"barrier": {"H": -0.059, "D": -0.042}, "reverse_barrier": {"H": -0.157, "D": -0.111}, "reaction_energy": {"H": 0.098, "D": 0.069}}}, "rates": {"about": "Estimates as (kT/h) exp(−barrier/kT), with any zero-point term above, and with no entropy or tunnelling. They are for atoms that already lie as at that end, so the supply of a reactant isn't in them. A barrier under 0.15 eV has none, nor has a path with no top between its ends, or an end that is held or that lies over a dip. The isotope ratio is from the harmonic partition functions of the modes above. An error of 0.1 eV is a factor of 18 at 125 °C, and of 6 at 400 °C.", "forward at 125 °C": {"log10_per_second": {"HSE06": -16.2, "HISS": -19.5, "r²SCAN": -16.1}, "spread_in_decades": 3.4, "rate_over_that_with_D_for_every_moving_H": 1.7}, "forward at 400 °C": {"log10_per_second": {"HSE06": -4.1, "HISS": -6.0, "r²SCAN": -4.0}, "spread_in_decades": 2.0, "rate_over_that_with_D_for_every_moving_H": 1.5}, "reverse at 125 °C": {"log10_per_second": {"HSE06": -10.3, "HISS": -12.6, "r²SCAN": -8.8}, "spread_in_decades": 3.8, "rate_over_that_with_D_for_every_moving_H": 4.0}, "reverse at 400 °C": {"log10_per_second": {"HSE06": -0.6, "HISS": -1.9, "r²SCAN": 0.3}, "spread_in_decades": 2.2, "rate_over_that_with_D_for_every_moving_H": 2.4}}, "electrons_in_HSE06": {"gap of GaN, eV": 3.21, "start": {"iao_charges": {"H293": -0.16, "Si233": 1.42, "Si206": 1.39, "Si224": 1.4, "N275": -1.08}, "localised orbitals over the valence edge of GaN": [{"eV": 3.05, "spin": "both", "filling": 0.0, "largest_shares": {"Si233": 0.24, "H293": 0.2, "Si206": 0.11, "N260": 0.06}}]}, "top": {"iao_charges": {"H293": 0.19, "Si233": 1.2, "Si206": 1.17, "Si224": 1.41, "N275": -0.99}, "localised orbitals over the valence edge of GaN": [{"eV": 3.49, "spin": "both", "filling": 0.0, "largest_shares": {"Si233": 0.3, "Si206": 0.08, "H293": 0.08, "N260": 0.06}}]}, "end": {"iao_charges": {"H293": 0.31, "Si233": 1.13, "Si206": 1.05, "Si224": 1.41, "N275": -0.89}, "localised orbitals over the valence edge of GaN": [{"eV": 3.97, "spin": "both", "filling": 0.0, "largest_shares": {"Si233": 0.24, "Si206": 0.14, "N260": 0.05}}]}}, "ends_in_HSE06": {"start": [{"atom": "H293", "bonds_angstrom": {"Si206": 1.634, "Si233": 1.725}, "bond_angles_degrees": [115.2]}, {"atom": "Si233", "bonds_angstrom": {"N260": 1.677, "N279": 1.686, "N287": 1.712, "H293": 1.725}, "bond_angles_degrees": [90.4, 95.2, 104.5, 113.6, 120.6, 130.2]}, {"atom": "Si206", "bonds_angstrom": {"H293": 1.634, "N286": 1.682, "N275": 1.726, "N264": 1.777}, "bond_angles_degrees": [95.0, 104.6, 109.6, 111.4, 113.2, 121.6]}, {"atom": "Si224", "bonds_angstrom": {"N288": 1.767, "N175": 1.796, "N256": 1.828, "N265": 1.88}, "bond_angles_degrees": [83.6, 102.0, 102.5, 112.3, 118.4, 139.0]}, {"atom": "N275", "bonds_angstrom": {"Si206": 1.726, "Si225": 1.748, "Si211": 1.774}, "bond_angles_degrees": [110.8, 123.3, 124.4]}], "end": [{"atom": "H293", "bonds_angstrom": {"N275": 1.032}}, {"atom": "Si233", "bonds_angstrom": {"N279": 1.729, "N260": 1.73, "N287": 1.773, "Si206": 2.399}, "bond_angles_degrees": [79.1, 88.0, 98.4, 111.1, 113.1, 159.7]}, {"atom": "Si206", "bonds_angstrom": {"N286": 1.713, "N264": 1.784, "N275": 1.929, "Si233": 2.399}, "bond_angles_degrees": [85.8, 95.4, 100.4, 107.8, 120.5, 149.4]}, {"atom": "Si224", "bonds_angstrom": {"N288": 1.764, "N175": 1.791, "N256": 1.827, "N265": 1.898}, "bond_angles_degrees": [83.2, 102.2, 102.4, 112.6, 118.9, 138.4]}, {"atom": "N275", "bonds_angstrom": {"H293": 1.032, "Si225": 1.84, "Si211": 1.873, "Si206": 1.929}, "bond_angles_degrees": [92.1, 98.1, 103.8, 105.7, 122.1, 127.5]}]}, "near_atoms_in_HSE06_angstrom": {"start": {"H293": [0.21, -0.57, 1.04], "N275": [-0.71, -0.42, -1.26], "Si206": [0.11, -1.56, -0.26], "Si225": [-1.99, 0.38, -0.37], "Si233": [-1.15, -0.61, 2.1], "N255": [-1.39, 1.64, 0.71], "N287": [-2.31, -0.77, 0.86], "N286": [1.63, -1.98, -0.84], "N269": [2.49, 0.77, -1.07], "Si205": [2.16, 1.86, 0.34], "N265": [1.56, 1.5, 1.95], "N285": [1.01, 2.82, -0.37], "Si211": [-0.53, -0.36, -3.02], "N264": [-0.71, -3.02, 0.36], "N279": [-0.63, -2.08, 2.73], "N260": [-1.76, 0.58, 3.11], "H170": [-2.76, -2.12, -0.86], "Si218": [2.08, 1.12, -2.76], "N276": [1.09, -0.08, -3.5], "N262": [-3.33, 0.66, -1.37], "Si224": [1.85, 0.53, 3.53], "N253": [-1.8, 0.62, -3.6], "N288": [2.34, -1.14, 3.21], "Si199": [-1.21, -3.8, -1.07], "N151": [-0.99, -2.01, -3.64], "Si190": [0.95, -2.41, 3.45], "N185": [0.23, -3.83, -2.06]}, "top, those over 0.1 Å from the start": {"H293": [0.0, 0.0, 0.0], "Si206": [0.1, -1.63, -0.11], "Si233": [-1.03, -0.6, 1.96]}, "end, those over 0.1 Å from the start": {"H293": [0.17, 0.36, -1.06], "N275": [-0.61, -0.3, -1.22], "Si206": [0.13, -1.56, 0.04], "Si233": [-1.0, -0.66, 1.96], "N260": [-1.69, 0.5, 3.03]}}, "other_routes_in_r²SCAN": ["Its top lies 2.07 eV under the given one's, and in it Si223–N268 also breaks and Si216–N268 also forms."], "run_times": ["r²SCAN relaxation in our DFT code (292 atoms): 60 s on 16 vCPUs (AMD EPYC).", "r²SCAN single point with a search for lower states in our DFT code, 4 runs (292 atoms): 124 to 291 s each on 16 vCPUs (AMD EPYC, Intel Xeon).", "sketches of the reaction's routes from a model of springs: 6 s on 2 vCPUs (AMD EPYC).", "searches for saddles and their ends with a learned potential, and not DFT (292 atoms): 108 s on one shared H100.", "r²SCAN single point in our DFT code, 4 runs (292 atoms): 38 to 125 s each on 16 vCPUs (AMD EPYC, AMD EPYC 9R45, Intel Xeon).", "r²SCAN relaxation of a reaction's end in our DFT code, 8 runs (292 atoms): 144 to 700 s each on 16 vCPUs (AMD EPYC, Intel Xeon).", "r²SCAN elastic band in our DFT code, 2 runs (292 atoms): 42 to 44 s each on one H100.", "HSE06 relaxation in our DFT code (292 atoms): 520 s on 16 vCPUs (AMD EPYC).", "HSE06 single point with a search for lower states in our DFT code (292 atoms): 599 s on 32 vCPUs (AMD EPYC).", "HSE06 relaxation of a reaction's end in our DFT code, 2 runs (292 atoms): 16 to 17 s each on one H100.", "HSE06 elastic band in our DFT code (292 atoms): 89 s on one H100.", "HSE06 single point with a search for lower states in our DFT code, 3 runs (292 atoms): 38 to 44 s each on one H100.", "HISS single point with a search for lower states in our DFT code, 3 runs (292 atoms): 71 to 93 s each on one H100.", "HISS single point with a search for lower states in our DFT code (292 atoms): 620 s on 32 vCPUs (AMD EPYC).", "r²SCAN displacements of hydrogen in our DFT code, 3 runs (292 atoms): 224 to 429 s each on 16 vCPUs (AMD EPYC, Intel Xeon)."]}